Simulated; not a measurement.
{"formula": "TiAs2O7", "space_group": "C2/c", "property": "point defect", "of": {"defect": "Ti vacancy"}, "method": {"name": "HSE06 supercell at one k-point, with the atoms held where r²SCAN left them after a search in PBEsol, and corrected for its size", "program": "VASP 6.6.1, with our DFT code for the band gap and the permittivities, and pydefect 0.10.1 for the correction", "known_error": "This sort of defect wasn't checked systematically, but donors' levels deeper than 0.1 eV were 0.3 eV from measured ones on average, and anion vacancies' 0.5 eV."}, "notes": ["Charges from +4 to −4 were calculated, in a supercell of 80 atoms whose images lie 10.3 Å apart. There, at one mean-value k-point, away from Γ, VASP relaxed 72 defect structures with PBEsol, and then, with r²SCAN, the best at each charge that the defect held. A relaxation stops, often at its first step in the second functional, once it is predicted to gain under 4 meV more in the first or 8 meV in the second, and that gain is counted. One that runs out of steps may have up to 50 meV left. The size correction (after Kumagai and Oba) uses a static permittivity of 14 to 21 by axis.", "The remaining notes are on the crystal's structure and ground state.", "In a wide-gap oxide of Ti, V, Nb, Ta, Mo or W, the gap in r²SCAN is typically 0 to 15% below the measured edge of absorption, by our tests."], "caution": "Some of these results are doubtful; see the notes after them.", "structure": {"cell": {"a": 6.903, "b": 7.973, "c": 9.459, "beta": 103.96}, "sites": [["Ti", "4a", 0, 0, 0], ["As", "8f", 0.1945, 0.3664, 0.1988], ["O", "4e", 0, 0.4716, 0.25], ["O", "8f", 0.1059, 0.1817, 0.13], ["O", "8f", 0.1296, 0.1607, 0.6466], ["O", "8f", 0.2408, 0.0086, 0.9228]], "relaxed_in": "r²SCAN", "starting_structure": "a measured one from the Crystallography Open Database"}, "values": {"stable_charges": null, "transition_levels": null}, "ground_state": {"method": "r²SCAN", "program": "our DFT code", "energy_above_hull_meV_per_atom": 0, "magnetic_order": "none"}, "notes_on_the_results": {"notes": ["VASP then ran HSE06 on ten of the defect's structures and on the perfect cell, with the atoms held. Those are the states that were stable in r²SCAN or might become so, and the hybrid hasn't tested any other charge. The valence-band top is the perfect cell's highest level, moved by r²SCAN's step from its k-point to the true top, and the gap of 4.6 eV is HSE06's by our DFT code.", "Its levels in HSE06 aren't settled, since not every run finished soundly.", "Counting from the valence-band top, the study from r²SCAN's energies, in the same gap, has (+4/+2) at 1.29 eV; (+2/0) at 1.93 eV; (0/−2) at 2.42 eV; (−2/−4) at 2.74 eV.", "These further numbers aren't settled. By HSE06's own states, at +4, +3, +2, +1, 0, −1, −2, −3 and −4, (+4/+2) lies 1.40 eV above the valence-band top, (+2/0) lies 2.11 eV above the valence-band top, (0/−2) lies 2.14 eV below the conduction-band bottom, the metastable (−3/−4) lies 2.02 eV below the conduction-band bottom and (−2/−4) lies 1.61 eV below the conduction-band bottom.", "Another form of this crystal is 5 meV per atom lower, so this one may be unstable to a distortion that this supercell can't hold."]}, "run_times": {"this_property": ["Our DFT code, r²SCAN single point (20 atoms, 45 k-points): 10 s on 4 vCPUs (AMD EPYC).", "Our DFT code, HSE06 single point with band energies (20 atoms, 30 k-points, bands at 3 k-points): 74 s on 16 vCPUs (AMD EPYC).", "Our DFT code, r²SCAN single point with band energies (20 atoms, 75 k-points, bands at 4 k-points): 29 s on 4 vCPUs (AMD EPYC).", "Our DFT code, r²SCAN DFPT Γ-point phonons, permittivity and Born charges with their ground state (20 atoms, 45 k-points, further k-points of its own for the field's response): 58 s on 16 vCPUs (AMD EPYC).", "pydefect, finite-size charge corrections, 92 runs: 2 to 7 s each on 4 vCPUs, summing to 3.8 min.", "Its runs, timed or not, include those on the perfect crystal, and the semilocal search for the defect's structures."]}}